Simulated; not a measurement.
{"film": "amorphous In–Si oxide (In:Si = 14:1)", "defect": "one H in an oxygen vacancy", "series": "Single H atoms in oxygen vacancies in amorphous In–Si oxide (In:Si = 14:1), from site to site", "method": "Plane-wave PAW DFT in our DFT code, at the one k-point (¼, ¼, ¼) and at the film's own fixed lattice. r²SCAN found the structures, with the middle of a smooth cutoff at 330 eV in the searches and then at 540 eV. HSE06, DD-PBE0 and HISS are single points at those structures, at 510 eV. DD-PBE0 has 1/ε∞ = 0.252 of exact exchange, by the film's calculated ε∞, and HISS is a double range-separated hybrid. An even number of electrons was relaxed without spin, and then tested for a lower magnetic state in r²SCAN, but in the hybrids only at saddles with a narrow gap. \"HSE06, relaxed\" is no single point, but has each structure converged again in HSE06. At each charge DFT relaxed starting structures about the site, and for a full shell that stayed there a learned potential proposed more. The lowest form at the site was taken, which needn't be the lowest in the cell. Where hops were searched, it then settled, step by step, into any lower minimum that it reaches with its electrons kept, either over less than 0.2 eV or, if that minimum is no hop away, by a way no higher than its lowest hop. Values are for the settled form unless they say otherwise. Only forms with the H on metal were searched, and a hydroxyl beside trapped electrons may lie lower, as one did by 1.1 eV in r²SCAN in a cell of amorphous SnO₂. Further electrons count as the defect's if a metal within 4.2 Å of the H has a good share of them, so their trap may be a new bond beside it. Some starts at −1 moved metals, an O or the H by 1 to 3 Å to make room for one, and how fast such a form arises is unknown. The learned potential followed up only the first round of those starts, and only where that gave a new or lower form. A formation energy has the Fermi level at the conduction edge, counts O from ½O₂ and H from ½H₂ at rest, and has Kumagai and Oba's correction for a charge's images. A level (q/q′) is the Fermi level at which those charges tie. Levels are counted from the same method's conduction edge in the perfect cell, with its atoms at rest, so a negative one is in the gap and a positive one in the band. That edge is at Γ, from a 2×2×2 mesh. Electrons that spread over more than a quarter of the atoms are the band's, and give no value. Atoms' shares and charges, lengths and harmonic wavenumbers are r²SCAN's. A free energy adds the ideal gas and three modes for each atom that comes or goes, and no other change in the film's vibrations or edges. To see whether the glass itself had relaxed, each full shell's form was undone, with any missing O put back in the best of up to 25 holes. A form one hop away wasn't, and may include such a gain. It's the end of one of the lowest few hops, and others may end lower. A metal counts as bonded to O and to H within 2.65 and 2.45 Å for In and 2.15 and 1.95 Å for Si. A bond to O is broken or made if it passes that by 0.15 Å on both sides. Coordinates are in Å from the O, the vacant site, the H or the middle of two H.", "film's_making": "The film is modelled by 6 cubic and periodic cells of 152 atoms, with no surface and no hydrogen of their own. They're fully oxidised (In at +3, Si at +4), so no cation dopes them, and they have no carriers. A learned potential cooled each from a melt, at 30 K/ps from 1,900 to 700 K, at no pressure. Its cations began mixed at random, and cells so small can't show whether they would separate. 1 more of this film's cells was dropped for beginning to crystallise. r²SCAN relaxed the cells to zero pressure, though a cube keeps a shear stress, mostly of 1 to 2 GPa, and aged them: it put a vacancy (neutral, and +2) or a proton at each O, or a hydride beside each metal atom, relaxed, undid that and relaxed again, and kept forms that were over 0.04 eV lower with no O–O or metal–metal bond. A wider search can still find lower ones. A sputtered or ALD film isn't made so, and its structure may differ.", "known_errors": "A random sample of defects was repeated, across some tens of amorphous oxides of In or Sn with various other cations. At the same structures, 34 r²SCAN levels differed in VASP by 0.03 eV, and 70 formation energies by 0.05 (root mean squares; 2 and 4% of the gap). From each method's conduction edge, 136 levels lay on average 0.53 eV higher in r²SCAN than in the RPA with G₀W₀'s edge, and 0.38 higher in HSE06 (20 and 14% of G₀W₀'s gap). DD-PBE0's and HISS's differed from the RPA's by 2 and 4% of it (root mean squares), though their gaps are 19 and 23% wider. None of those was a one-electron level, or that of a hydroxyl's own search. The following tests are of the same methods in amorphous In–Ga–Zn oxides, and not in this film. At 34 sites r²SCAN's search was repeated with twice the effort and another seed. Of their 60 forms, 49 kept their energy within 0.05 eV. Seven came out lower, by up to 0.4 eV (about 30% of r²SCAN's gap), and four higher, by up to 0.75. Forms in five compositions were relaxed again in cells eight times as large, in r²SCAN at the lower cutoff and with no new search. Some bare vacancies then gave their electrons to the band, and fell by 0.4 to 1.5 eV (30% of r²SCAN's gap or more), so the small cell can hold forms that a film wouldn't. They were all three neutral ones whose filled level lay within 0.3 eV of the conduction edge, three of 13 from there to 0.7, and seven of nine at +1 within 0.6, but none of 13 deeper forms. With electrons kept at the defect, 39 levels moved by 0.05 eV (root mean square; 4% of that gap), and 81 formation energies by 0.06, but 20 others, in which more than five atoms move over 0.5 Å, by 0.18 (15%). Those tests were made before starts that rearrange the film were added at −1. With about twice the starts, that form's energy then stayed within 0.05 eV at 11 of 16 sites, fell at two, by up to 0.7 eV (about half of r²SCAN's gap), and rose at three, by up to 0.5. In cells eight times as large, 20 forms with two electrons trapped beside one H were relaxed again too. Five of the nine whose filled level lay over r²SCAN's conduction edge or within 0.3 eV of it gave them to the band, but none of 11 deeper ones. With their electrons kept, their levels moved by 0.05 eV (root mean square; 3% of r²SCAN's gap).", "lab_check": "Nothing that this method gives for defects in this film has been checked against measurements. Against six measured amorphous oxides with Sn or Mg, HSE06's gaps were on average 31% too narrow, and HISS's and DD-PBE0's 12 and 15% off (root mean squares). What follows is of the same method in oxides of In, Ga and Zn alone. We found no measured thermodynamic level or formation energy of this defect in an amorphous film, so those and their trends with composition are unchecked. In crystalline ZnO, r²SCAN makes H on an O site a shallow donor, as is observed. Five of hydrogen's harmonic wavenumbers in crystalline ZnO and In₂O₃ were 5.3% from measured ones in r²SCAN (root mean square, with the stretches' anharmonicity taken out), which just misses our bar of 5%. This defect's two were 8% low and 5% high. HSE06's gap of amorphous InGaZnO₄ is 21% under measured ones, and DD-PBE0's and HISS's are 8 to 9% over.", "cell": {"atoms": "In56 Si4 O92", "side_Å": 12.67, "film's_density_g/cm³": 6.66}, "site": "cell 5, site 80 (In4), an O that was chosen at random, apart from its cell's others", "that_O_in_the_perfect_film": {"its_metals_(and_how_many_O_each_has)": "In at 2.08 Å (5 O), In at 2.16 Å (6 O), In at 2.21 Å (5 O), In at 2.31 Å (6 O)", "Bader_charge_e": -1.29, "electron's_potential_energy_over_the_mean_at_O_eV": -0.11, "atoms_within_3.5_Å_xyz": "O 0.00 0.00 0.00; In 0.33 -2.05 -0.13; In -1.55 0.68 1.33; In 0.11 1.31 -1.78; In 1.92 0.34 1.23; O 0.22 1.77 2.00; O 2.20 1.83 -0.18; O 2.46 -1.63 0.36; O -0.18 -2.21 -2.08; O -1.92 0.76 -2.23; O -3.06 -0.31 0.12; O -1.43 -0.97 2.65; O 1.84 0.53 -2.58; O -0.40 3.21 -0.74; O -1.86 -2.84 0.00"}, "cell's_gap_eV": {"r²SCAN": 1.08, "HSE06": 2.08, "DD-PBE0": 2.79, "HISS": 3.02, "HSE06, relaxed": 2.14}, "calculated_static_permittivity_in_the_correction": 15.2, "charges": [{"charge": "+1", "starting_structures": "28", "hydrogen_is": "H on metal", "hydrogen": [{"nearest_O_Å": 2.614, "its_metals": "In at 1.84 Å (4 O), In at 2.08 Å (5 O)", "Bader_charge_e": -0.47}], "from_the_chosen_site_Å": 0.28, "film's_change": {"furthest_move": "Si by 0.41 Å", "bonds_broken": "1 Si–O"}, "atoms_within_3.5_Å_xyz": "H 0.00 0.00 0.00; In 0.56 -1.75 -0.17; In -1.40 0.85 1.29; O 0.43 1.86 1.79; In 2.30 0.62 1.27; In 0.34 1.67 -2.14; O -2.83 -0.14 0.02; O 0.03 -2.03 -2.10; O 2.63 -1.28 0.24; O -1.22 -0.81 2.58; O 2.28 1.93 -0.34; O -1.66 0.96 -2.32; O -1.67 -2.67 -0.08; O 2.01 0.67 -2.67; O 0.86 -3.06 1.42; O -0.25 3.37 -0.92", "H's_wavenumbers_cm⁻¹": [1446, 758, 649], "formation_energy_eV": {"r²SCAN": 2.9, "HSE06": 2.84, "DD-PBE0": 3.16, "HISS": 3.43, "HSE06, relaxed": 2.86}, "of_which_the_images'_correction_in_r²SCAN_eV": 0.09, "to_add_for_a_free_energy_eV": {"note": "Those two gases can't be in equilibrium together. In H₂, water sets a far lower potential for O, which wasn't calculated."}}, {"charge": "0", "starting_structures": "7, of which 4 gave electrons to the conduction band and 1 trapped their charge elsewhere in the film", "hydrogen_is": "H on metal", "hydrogen": [{"nearest_O_Å": 2.799, "its_metals": "In at 1.81 Å (4 O), In at 2.18 Å (5 O)", "Bader_charge_e": -0.46}], "trapped_electrons": {"of_the_highest_filled_level": "In with 4 O has 19% (and gains 0.39 e), In with 4 O has 18% (and gains 0.33 e)", "closest_of_those_metals": "In–In at 2.85 Å, against 3.14 in the perfect film"}, "from_the_chosen_site_Å": 0.34, "film's_change": {"furthest_move": "O by 2.47 Å", "move_over_0.5_Å": "4 O and 5 In", "bonds_broken": "6 In–O", "bonds_made": "6 In–O"}, "trapped_electrons'_Kohn–Sham_level_eV": {"r²SCAN": -0.32, "HSE06": -0.9, "DD-PBE0": -1.58, "HISS": -1.56, "HSE06, relaxed": -0.96}, "formation_energy_eV": {"r²SCAN": 5.17, "HSE06": 4.94, "DD-PBE0": 4.96, "HISS": 5.23, "HSE06, relaxed": 4.92}}, {"charge": "−1", "starting_structures": "104, of which 70 gave electrons to the conduction band and 4 trapped their charge elsewhere in the film", "hydrogen_is": "H on metal", "hydrogen": [{"nearest_O_Å": 2.767, "its_metals": "In at 1.81 Å (4 O), In at 2.14 Å (5 O)", "Bader_charge_e": -0.47}], "trapped_electrons": {"of_the_highest_filled_level": "In with 3 O has 20% (and gains 0.66 e), In with 4 O has 15% (and gains 0.49 e)", "closest_of_those_metals": "In–In at 2.67 Å, against 3.14 in the perfect film"}, "from_the_chosen_site_Å": 0.39, "film's_change": {"furthest_move": "O by 2.55 Å", "move_over_0.5_Å": "5 O and 5 In", "bonds_broken": "4 In–O", "bonds_made": "5 In–O"}, "atoms_within_3.5_Å_xyz": "H 0.00 0.00 0.00; In 0.50 -1.73 -0.20; In -1.53 0.89 1.19; O -0.05 2.32 1.51; O -2.88 -0.07 -0.13; In 2.74 0.42 0.88; O -1.35 -0.74 2.49; O 0.10 -1.97 -2.20; In 0.52 1.64 -2.48; O -1.58 1.11 -2.35; O -1.65 -2.59 -0.20; O 2.66 -1.56 0.10; O 1.77 -0.46 2.63; O 0.56 3.20 -1.06; O 0.80 -3.07 1.37; Si -3.03 -1.68 -0.17; O 2.32 0.68 -2.52", "H's_wavenumbers_cm⁻¹": [1512, 711, 617], "trapped_electrons'_Kohn–Sham_level_eV": {"r²SCAN": -0.28, "HSE06": -0.86, "DD-PBE0": -1.54, "HISS": -1.44, "HSE06, relaxed": -0.89}, "formation_energy_eV": {"r²SCAN": 5.18, "HSE06": 4.67, "DD-PBE0": 4.37, "HISS": 4.53, "HSE06, relaxed": 4.61}, "of_which_the_images'_correction_in_r²SCAN_eV": 0.05, "to_add_for_a_free_energy_eV": {"note": "Those two gases can't be in equilibrium together. In H₂, water sets a far lower potential for O, which wasn't calculated."}}], "level_(+1/−1)_from_the_conduction_edge_eV": {"r²SCAN": 1.14, "HSE06": 0.91, "DD-PBE0": 0.6, "HISS": 0.55, "HSE06, relaxed": 0.87}, "stable_charge_at_the_conduction_edge,_before_any_hop": {"r²SCAN": "+1", "HSE06": "+1", "DD-PBE0": "+1", "HISS": "+1", "HSE06, relaxed": "+1"}, "those_methods_agree_on_it": true, "formation_energy_of_this_site's_vacancy_with_no_H,_before_any_settling_elsewhere,_by_charge_eV": {"+2": {"r²SCAN": 2.9, "HSE06": 2.95, "DD-PBE0": 3.6, "HISS": 3.99, "HSE06, relaxed": 3.01}, "0": {"r²SCAN": 3.62, "HSE06": 3.38, "DD-PBE0": 3.41, "HISS": 3.82, "HSE06, relaxed": 3.36}}, "energy_of_filling_it_from_H₂,_for_each_H,_with_electrons_at_the_conduction_edge_eV": {"from charge 0 to +1": {"r²SCAN": -0.72, "HSE06": -0.54, "DD-PBE0": -0.25, "HISS": -0.39, "HSE06, relaxed": -0.5}, "from charge +2 to +1": {"r²SCAN": 0.0, "HSE06": -0.11, "DD-PBE0": -0.44, "HISS": -0.56, "HSE06, relaxed": -0.15}}, "notes": ["At charge 0, in r²SCAN, the highest filled level lies over the conduction edge or within 0.6 eV of it, so in a larger cell the band may take its electrons.", "At charge 0, the program warns of unconfirmed_state in HSE06, DD-PBE0, HISS and relaxed HSE06.", "At charge −1, in r²SCAN, the highest filled level lies over the conduction edge or within 0.3 eV of it, so in a larger cell the band may take its electrons.", "At charge −1, the film doesn't go back once the defect is undone, but in r²SCAN stays 1.22 eV over where it began."], "note_on_the_runs": "A run of rough relaxations has up to four, with the time of all and the steps of the longest.", "run_times": ["rough r²SCAN relaxations of a search, in our DFT code, 66 runs (152 atoms): 62 to 3,433 s each on 4 vCPUs (AMD EPYC, AMD EPYC 9755, Intel Xeon).", "relaxations with a learned potential, and not DFT, 2 runs (152 atoms): 5 to 13 s each on one shared H100.", "r²SCAN relaxation and single point, in our DFT code, 7 runs (152 atoms): 218 to 754 s each on 8 vCPUs (AMD EPYC, AMD EPYC 9755, Intel Xeon).", "single points in HSE06, DD-PBE0, HISS, with the search for lower states, in our DFT code, 3 runs (152 atoms): 670 to 1,022 s each on 16 vCPUs (AMD EPYC).", "HSE06 relaxation and single point, in our DFT code, 3 runs (152 atoms): 403 to 557 s each on 16 vCPUs (AMD EPYC, Intel Xeon).", "r²SCAN force constants by finite differences, in our DFT code, 3 runs (152 atoms): 208 to 248 s each on 8 vCPUs (AMD EPYC, AMD EPYC 9755, Intel Xeon).", "single points in HSE06, DD-PBE0, HISS, with the search for lower states, in our DFT code, 2 runs (152 atoms): 76 to 169 s each on one H100.", "HSE06 relaxation and single point, in our DFT code, 2 runs (152 atoms): 26 to 67 s each on one H100.", "the molecule O₂ in each method, in our DFT code (2 atoms): 72 s on one H200.", "the molecule H₂ in each method, in our DFT code (2 atoms): 55 s on one H200.", "single points in r²SCAN, HSE06, DD-PBE0, HISS, with the search for lower states, in our DFT code (152 atoms): 107 s on one H100.", "single points in HSE06, with the search for lower states, in our DFT code (152 atoms): 35 s on one H100."]}